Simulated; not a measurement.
{"formula": "Mg4In15Sn", "space_group": "P4/mmm", "property": "relaxed structure and formation energy", "method": {"name": "r²SCAN", "program": "dft", "known_error": "On alloys and other crystals with few anions or none in our tests, it missed measured formation enthalpies by 0.05 eV per atom and volumes by 1.5% on average. Its competing phases and elements may have used any of our builds. Put on one zero, their energies agreed within 0.13 meV per atom in nine of ten, but about one magnetic run in fifty ended in another state."}, "notes": ["A learned potential took the relaxation's first steps, and DFT finished it. No distortion of lower symmetry was looked for, except any that an order of spins or orbitals brings, so the crystal may be unstable against one.", "The hull is built from a list of measured and predicted phases of these elements, in the same method. Most of those were relaxed by a learned potential and then loosely by DFT, which in a few left the potential's cell as it was.", "The states at the Fermi level are averaged over about 0.1 eV.", "A label such as Mg1 counts that element's sites, in the structure's order.", "The formation energy is relative to hcp Mg, tetragonal In and grey Sn.", "Our list of phases has no other structure of this formula, so none was compared.", "r²SCAN puts grey tin, the reference for Sn, about 0.1 eV per atom too far below white tin, the metal (against the real difference in Mehl et al., arXiv:2010.07168). So a metal's formation energy can be about 0.1 eV too high for each Sn atom, as our fit to measured intermetallics also finds, with a wide scatter. That changes its energy above the hull only where elemental Sn is a competing phase."], "structure": {"cell": {"a": 4.593, "c": 23.488}, "sites": [["Mg", "2g", 0, 0, 0.2059], ["Mg", "2g", 0, 0, 0.4019], ["In", "1c", 0.5, 0.5, 0], ["In", "2e", 0, 0.5, 0.5], ["In", "2h", 0.5, 0.5, 0.2053], ["In", "2h", 0.5, 0.5, 0.4018], ["In", "4i", 0, 0.5, 0.1065], ["In", "4i", 0, 0.5, 0.3038], ["Sn", "1a", 0, 0, 0]], "relaxed_in": "r²SCAN", "before_relaxation": {"source": "a calculated one from the Alexandria database", "space_group": "P4/mmm", "cell": {"a": 4.687, "c": 23.187}, "sites": [["Mg", "2g", 0, 0, 0.2048], ["Mg", "2g", 0, 0, 0.4009], ["In", "1c", 0.5, 0.5, 0], ["In", "2e", 0, 0.5, 0.5], ["In", "2h", 0.5, 0.5, 0.2049], ["In", "2h", 0.5, 0.5, 0.4018], ["In", "4i", 0, 0.5, 0.1051], ["In", "4i", 0, 0.5, 0.3026], ["Sn", "1a", 0, 0, 0]]}}, "values": {"formation_energy_eV_per_atom": -0.039, "energy_above_hull_meV_per_atom": 43, "cohesive_energy_eV_per_atom": 2.34, "band_gap_eV": 0.0, "states_at_fermi_level_per_eV_per_atom": 0.36, "unenhanced_sommerfeld_coefficient_mJ_per_K2_per_mol_of_atoms": 0.85, "density_g_per_cm3": 6.49, "volume_Å3_per_atom": 24.78, "magnetic_order": "none", "formation_energy_with_spin_orbit_eV_per_atom": -0.04, "band_gap_with_spin_orbit_eV": 0.0, "states_at_fermi_level_with_spin_orbit_per_eV_per_atom": 0.36, "dimensions_of_bonding": 3, "is_polar": false, "nearest_neighbours_Å": {"In–In": 3.25, "In–Sn": 3.25, "Mg–In": 3.25}, "neighbours": {"Mg1 and Mg2": "12 In at 3.25 to 3.28 Å [cuboctahedron]", "In1": "4 Sn at 3.25 Å and 8 In at 3.40 Å [cuboctahedron]", "In2, In3, In4 and In6": "8 In at 3.25 to 3.26 Å and 4 Mg at 3.25 Å [cuboctahedron]", "In5": "8 In (4 at 3.25, 2 at 3.26 and 2 at 3.40 Å), 2 Mg at 3.28 Å and 2 Sn at 3.40 Å [cuboctahedron]", "Sn": "12 In (4 at 3.25 and 8 at 3.40 Å) [cuboctahedron]"}, "lowest_mixture_of_other_formulas": [{"formula": "In", "space_group": "Cmce", "share_of_atoms": 0.5, "formation_energy_eV_per_atom": -0.019, "lies_below_the_elements_reference": true, "structure_is_by_analogy": true}, {"formula": "Mg2In5", "space_group": "P4/mbm", "share_of_atoms": 0.35, "formation_energy_eV_per_atom": -0.096, "structure_is_by_analogy": true}, {"formula": "Mg2Sn", "space_group": "Fm-3m", "share_of_atoms": 0.15, "formation_energy_eV_per_atom": -0.26, "structure_is_from": "the Materials Project"}], "energy_above_that_mixture_meV_per_atom": 43}, "notes_on_the_results": {"notes": ["The values with spin–orbit coupling rest on a further run, with no atom moved. All the others leave it out. The coupling's change in the states at the Fermi level is only rough, above all near a band's edge, since its tetrahedra aren't corrected for the bands' curvature.", "The relaxed crystal is itself among the listed phases, one from Alexandria.", "No moments survive from a start with parallel spins."]}, "run_times": {"relaxation_and_ground_state": ["The learned potential PET-MAD, first guess at the structure, which DFT may not use (20 atoms): 13 s on 4 vCPUs (AMD EPYC).", "r²SCAN single point, 3 runs (20 atoms): from 13 s (64 k-points, light settings) to 28 s (64 k-points, spin-polarised, light settings) on 4 vCPUs (AMD EPYC), summing to 63 s.", "r²SCAN relaxation, 2 runs (20 atoms): 26 s (72 k-points, 11 steps) and 55 s (400 k-points, 7 steps) on 16 vCPUs (Intel Xeon).", "r²SCAN single point with band energies (20 atoms, 98 k-points, bands at 62 k-points): 17 s on 16 vCPUs (AMD EPYC).", "r²SCAN single point with density of states (20 atoms, 50 k-points, 400-point k-mesh for the density of states): 16 s on 16 vCPUs (AMD EPYC).", "r²SCAN+SOC single point with density of states (20 atoms, 50 k-points, 400-point k-mesh for the density of states): 57 s on 16 vCPUs (AMD EPYC).", "Together these used 51 vCPU-minutes."]}}